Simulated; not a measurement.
{"formula": "Y3ScRh4", "space_group": "P4/mmm", "property": "electric field gradients and quadrupole couplings", "method": {"name": "r²SCAN", "program": "dft", "known_error": "In our tests on 74 crystals, 83 quadrupole couplings of various elements lay typically 10% from the measured ones, and within 25% four times in five, though small ones can be far off."}, "notes": ["The gradients are for atoms at rest. Vzz is the tensor's principal value of largest size. A coupling is the size of eQVzz/h, for the isotope's tabulated quadrupole moment Q (Stone, IAEA, INDC(NDS)-0833, 2021). A site's number counts its element's sites in the structure's order."], "values": {"sites": {"Y1": {"Vzz_1e21_V_per_m2": -2.34, "asymmetry": 0.0}, "Y2": {"Vzz_1e21_V_per_m2": -2.31, "asymmetry": 0.0}, "Sc": {"Vzz_1e21_V_per_m2": 0.25, "asymmetry": 0.0, "Vzz_axis": "along c", "isotope": "45Sc", "quadrupole_coupling_size_MHz": 1.34, "highest_NQR_line_MHz": 0.286}, "Rh1": {"Vzz_1e21_V_per_m2": 2.93, "asymmetry": 0.0}, "Rh2": {"Vzz_1e21_V_per_m2": null}}}, "structure": {"cell": {"a": 3.34, "c": 13.681}, "sites": [["Y", "1a", 0, 0, 0], ["Y", "2g", 0, 0, 0.2563], ["Sc", "1b", 0, 0, 0.5], ["Rh", "2h", 0.5, 0.5, 0.1287], ["Rh", "2h", 0.5, 0.5, 0.3875]], "relaxed_in": "r²SCAN", "starting_structure": "a calculated one from the Alexandria database"}, "ground_state": {"method": "r²SCAN", "program": "dft", "energy_above_hull_meV_per_atom": 21, "magnetic_order": "none"}, "notes_on_the_results": {"notes": ["In 10²¹ V/m², Vzz comes out as −0.08 (asymmetry 0.00) at Rh2. That isn't given as a value, since it changes much with the k-points.", "At Y1, Y2 and Rh1, a coarser mesh of k-points may change the gradient by up to a quarter, or by 0.04 × 10²¹ V/m² where it is small."]}, "run_times": {"this_property": ["r²SCAN single point with electric field gradients (8 atoms, 2,592 k-points): 15 s on 16 vCPUs (AMD EPYC).", "r²SCAN single point with electric field gradients (8 atoms, 1,176 k-points): 25 s on 4 vCPUs (AMD EPYC).", "Together these used 5.7 vCPU-minutes."]}}